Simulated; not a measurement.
{"formula": "La6ZnIn5", "space_group": "Cmmm", "property": "electric field gradients and quadrupole couplings", "method": {"name": "r²SCAN", "program": "dft", "known_error": "In our tests on 74 crystals, 83 quadrupole couplings of various elements lay typically 10% from the measured ones, and within 25% four times in five, though small ones can be far off."}, "notes": ["The gradients are for atoms at rest. Vzz is the tensor's principal value of largest size. A coupling is the size of eQVzz/h, for the isotope's tabulated quadrupole moment Q (Stone, IAEA, INDC(NDS)-0833, 2021). A site's number counts its element's sites in the structure's order.", "Spin–orbit coupling is left out, which can move the gradients at and beside In. In our tests it moved some heavy elements' by next to nothing, and Bi's in Bi₂Se₃ by over half."], "caution": "Some of these results are doubtful; see the notes after them.", "values": {"sites": {"La1": {"Vzz_1e21_V_per_m2": -1.07, "asymmetry": 0.55, "isotope": "139La", "quadrupole_coupling_size_MHz": 5.33, "highest_NQR_line_MHz": 1.11}, "La2": {"Vzz_1e21_V_per_m2": 1.02, "asymmetry": 0.12, "isotope": "139La", "quadrupole_coupling_size_MHz": 5.08, "highest_NQR_line_MHz": 1.09}, "Zn": {"Vzz_1e21_V_per_m2": 0.55, "asymmetry": 0.24, "isotope": "67Zn", "quadrupole_coupling_size_MHz": 1.61, "highest_NQR_line_MHz": 0.478}, "In1": {"Vzz_1e21_V_per_m2": -3.8, "asymmetry": 0.3, "Vzz_axis": "along c", "isotope": "115In", "quadrupole_coupling_size_MHz": 70.9, "highest_NQR_line_MHz": 11.7}, "In2": {"Vzz_1e21_V_per_m2": 2.96, "asymmetry": 0.32, "Vzz_axis": "along c", "isotope": "115In", "quadrupole_coupling_size_MHz": 55.2, "highest_NQR_line_MHz": 9.12}, "In3": {"Vzz_1e21_V_per_m2": -0.94, "asymmetry": 0.59, "Vzz_axis": "along c", "isotope": "115In", "quadrupole_coupling_size_MHz": 17.5, "highest_NQR_line_MHz": 2.83}}}, "structure": {"cell": {"a": 5.564, "b": 16.715, "c": 7.849}, "sites": [["La", "4k", 0, 0, 0.243], ["La", "8n", 0, 0.3367, 0.2451], ["Zn", "2b", 0.5, 0, 0], ["In", "2c", 0.5, 0, 0.5], ["In", "4i", 0, 0.1662, 0], ["In", "4j", 0, 0.1684, 0.5]], "relaxed_in": "r²SCAN", "starting_structure": "a calculated one from the Alexandria database"}, "ground_state": {"method": "r²SCAN", "program": "dft", "energy_above_hull_meV_per_atom": 23, "magnetic_order": "none"}, "notes_on_the_results": {"notes": ["By Löwdin's projections, In1's p orbital along the axis of Vzz holds 0.85 electrons, and the two across it 0.72 each on average; In2's p orbital along the axis of Vzz holds 0.71 electrons, and the two across it 0.79 each on average; In3's p orbital along the axis of Vzz holds 0.72 electrons, and the two across it 0.72 each on average. These counts move charge from anions to cations, so they compare only between sites with like neighbours, and to about 0.03 electron. In our tests an imbalance of under 0.2 electron followed the gradient poorly.", "At La1, La2 and Zn, a coarser mesh of k-points may change the gradient by up to a quarter, or by 0.04 × 10²¹ V/m² where it is small."]}, "run_times": {"this_property": ["r²SCAN single point with electric field gradients, 2 runs (12 atoms): 14 s (300 k-points) and 21 s (540 k-points) on 16 vCPUs (AMD EPYC).", "r²SCAN single point (12 atoms, 300 k-points): 21 s on 16 vCPUs (AMD EPYC).", "Together these used 15 vCPU-minutes."]}}